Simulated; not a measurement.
{"formula": "ScSb3Te6", "space_group": "R-3m", "property": "point defect", "of": {"defect": "Pm on Sb's site"}, "method": {"name": "HSE06 supercell at one k-point, with the atoms relaxed from where r²SCAN+rVV10 left them after a search in PBEsol, and corrected for its size, with r²SCAN+rVV10's changes of energy in a larger supercell of 120 atoms, with the 4f electrons of Pm held in the core, as many as Pm³⁺ has", "program": "VASP 6.6.1, with our DFT code for the band gap and the permittivities, and pydefect 0.10.1 for the correction", "known_error": "This sort of defect wasn't checked systematically, but donors' levels deeper than 0.1 eV were 0.3 eV from measured ones on average, and anion vacancies' 0.5 eV; any level at which the 4f shell of Pm gains or loses an electron is missing, and so is any charge that needs one; those tests had no larger supercell and no relaxation in the hybrid."}, "notes": ["Charges from +2 to −2 were calculated, in a supercell of 60 atoms whose images lie 11.5 Å apart. There, at one mean-value k-point, away from Γ, VASP relaxed 32 defect structures with PBEsol, and then, with r²SCAN+rVV10, the best at each charge that the defect held. A relaxation stops, often at its first step in the second functional, once it is predicted to gain under 4 meV more in the first or 8 meV in the second, and that gain is counted. One that runs out of steps may have up to 50 meV left. The size correction (after Kumagai and Oba) uses a static permittivity of 17 to 76 by axis.", "The 4f electrons of Pm are held in the core, so any band edge, level or trapping that they would bring is left out.", "An electron that might trap itself beside it wasn't sought. Only the nearest neighbours are listed, so longer bonds may be left out.", "The remaining notes are on the crystal's structure and ground state.", "Without spin–orbit coupling, a narrow gap in r²SCAN+rVV10 of a compound of Sb, Te, Hg or Tl can be too wide as well as too narrow."], "structure": {"cell": {"a": 8.486, "c": 31.159}, "sites": [["Sc", "6c", 0, 0, 0.3897], ["Sb", "18h", 0.166, 0.834, 0.9348], ["Te", "3a", 0, 0, 0], ["Te", "6c", 0, 0, 0.2133], ["Te", "9e", 0.5, 0, 0], ["Te", "18h", 0.1575, 0.8425, 0.5524]], "relaxed_in": "r²SCAN+rVV10", "starting_structure": "an ordered model of a disordered alloy, made by putting other elements into a structure from the Materials Project or the Crystallography Open Database and relaxing it with the learned potential PET-OMat"}, "values": {"host_band_gap_eV": 1.02, "stable_charges": [0], "transition_levels": []}, "ground_state": {"method": "r²SCAN+rVV10", "program": "our DFT code", "energy_above_hull_meV_per_atom": 8, "magnetic_order": "none"}, "notes_on_the_results": {"notes": ["VASP then relaxed the perfect cell and two of the defect's structures in HSE06, on the same lattice but without dispersion forces. The perfect cell's atoms moved by up to 0.07 Å, which gained 0.12 eV, and the defect's structures were given the same moves beforehand. The valence-band top is the perfect cell's highest level, moved by r²SCAN's step from its k-point to the true top. The gap of 1.02 eV is HSE06's by our DFT code on r²SCAN's structure, plus the 0.04 eV by which relaxing widened it at the cell's k-point. These values leave out spin–orbit coupling, which narrows the ground state's gap by 0.08 eV.", "With r²SCAN+rVV10, VASP also relaxed the states that are stable or nearly so in a larger supercell, of 120 atoms whose images lie 16.6 Å apart, and corrected them likewise. That changed their energies by −0.13 eV at 0. HSE06 wasn't run in that cell, and its energies at those charges are given the same changes.", "The defect is neutral at every Fermi level, with no level found in the gap. No positive state was found to be stable in the gap (though the crossing (+2/0) lies only 0.35 eV inside the valence band). No negative state was found to be stable in the gap.", "Counting from the valence-band top, the study from r²SCAN+rVV10's energies, in HSE06's gap of 0.98 eV on r²SCAN's structure, has no level in the gap.", "At a charge of 0, it has 6 Te at 3.10 to 3.17 Å, where Sb had 6 Te at 2.92 to 3.17 Å.", "At a charge of +2 it can rearrange, but the best such structure that was found misses being stable by 0.69 eV where it comes nearest: it has 6 Te at 3.01 to 3.20 Å, where Sb had 6 Te at 2.92 to 3.17 Å, and lies 0.4 Å off the site, and 2 Te atoms have moved 0.7 to 0.9 Å off their sites.", "The defect's own relaxation in HSE06 gained 0.06 eV at +2 and 0.02 eV at 0."]}, "run_times": {"this_property": ["Our DFT code, r²SCAN single point (20 atoms, 16 k-points): 10 s on 4 vCPUs (AMD EPYC).", "Our DFT code, r²SCAN single point (20 atoms, 108 k-points): 12 s on 16 vCPUs (AMD EPYC).", "Our DFT code, r²SCAN single point with band energies, 2 runs (20 atoms, 49 k-points): 12 s (bands at 19 k-points) and 15 s (bands at 39 k-points) on 16 vCPUs (AMD EPYC).", "Our DFT code, r²SCAN single point with band energies (20 atoms, 36 k-points, bands at 4 k-points): 14 s on 4 vCPUs (AMD EPYC).", "Our DFT code, HSE06 single point with band energies (20 atoms, 25 k-points, bands at 4 k-points): 2.4 min on 32 vCPUs (AMD EPYC).", "Our DFT code, r²SCAN DFPT Γ-point phonons, permittivity and Born charges with their ground state (20 atoms, 49 k-points, 196-point k-mesh for the density and further k-points of its own for the field's response): 9.3 min on 16 vCPUs (AMD EPYC).", "pydefect, finite-size charge corrections, 32 runs: 2 to 3 s each on 4 vCPUs (AMD EPYC), summing to 73 s.", "Its runs, timed or not, include those on the perfect crystal, and the semilocal search for the defect's structures."]}}